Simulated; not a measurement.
{"step": "Ta(CH3)3Cl* + Al(CH3)2Cl2* → Ta(CH3)4Cl* + Al(CH3)Cl2*", "face": "Al₃Ta(110)", "about": "Part of a network of reactions for the thermal atomic layer deposition of Al3Ta on itself. The slab was cut from the crystal at rev-vdW-DF2's lattice (a = 3.846, c = 8.550 Å), and is 8.1 Å thick, with its lowest 57% of atoms held and Al outermost. In rev-vdW-DF2 it had the lowest surface energy of 23 endings of 9 low-index faces that aren't polar, each in its smallest cell, at chemical potentials midway between those of the film's equilibria with its two neighbouring solids. In rev-vdW-DF2's tests of this slab with Cl, CO and an adatom, a finer k-mesh than the energies' moved an energy of adsorption by up to 0.01 eV (0.7%), a wider cell (where the site was the same) by 0.01 eV (0.6%), and more held layers by 0.04 eV (2.3%), where the percentages are of those energies' mean size.", "method": "Plane-wave PAW DFT in our DFT code. rev-vdW-DF2 made the structures and vibrations, from starts that learned potentials proposed, and r²SCAN+rVV10, optB88-vdW and RPBE are single points on those structures. optB88-vdW is close kin to rev-vdW-DF2, so their agreement shows little, and RPBE has no dispersion, so it binds large fragments too weakly. A star marks what is adsorbed. Each fragment is alone in its cell on a clean face, where a film that grows is crowded and rough. Energies are electronic, with no zero-point energy unless they say so. The slab is Al88Ta24, with its lowest 64 atoms held, in a cell of 1.86 nm² by 27.5 Å, with a dipole correction. Its k-mesh is 2×2 shifted for structures and 3×3 shifted for energies, which are extrapolated from a Gaussian smearing of 0.2 eV. Each energy had a search for lower electronic states. rev-vdW-DF2's also tested for a magnet, and the other methods have spin only where it found one. Wavenumbers are with the slab held still, so by the reduced mass the stretch of a bond to one of its atoms is too low, by up to about half where that atom is much the lighter. Reactants and products are each at their lowest found, and apart, from runs that aren't among those timed here. Atoms count as bonded within 1.22 times the sum of their covalent radii plus 0.1 Å, and hollows of different stacking aren't told apart.", "search": "The learned potential PET-MAD began 36 scans and 80 guesses with the bonds half made, and refined the lowest, which it also tried at 24 other places. Another learned potential climbed from 32 copies of the lowest tops. DFT tried 1 of the lowest paths, and a lower one may exist. Moves between sites and conformers are taken to be faster than the step. One calculator jumped between all these structures, which is the likely cause of any warning on its trajectory's energy.", "known_errors": ["Against 15 barriers of small molecules on Ru, Rh, Ir and NiAl, derived from measurements (three are those of functionals that match molecular beams, one of them RPBE), the mean absolute error was 0.41 eV (46% of the mean size) in rev-vdW-DF2, 0.50 (55%) in r²SCAN+rVV10, 0.35 (39%) in optB88-vdW and 0.16 (18%) in RPBE. On average rev-vdW-DF2 put the 7 from the gas 0.56 eV (77%) too low, the 5 splittings on the surface 0.29 eV (31%) too low and the 3 recombinations 0.28 eV (22%) too high. In rev-vdW-DF2, 29 differences between them of over 0.2 eV (0.87 on average) were 58% off, and 86% had the right sign. So rev-vdW-DF2 missed our pass mark (0.2 eV and 25%, with differences under 50% off and 85% right in sign). RPBE met it. Trends between faces are barely tested. No measured case had a halogen, a precursor or a large ligand, or was on Mo or a silicide.", "In all 26 whole reactions that were checked against tabulated enthalpies (of metal halides, carbonyls and RuO₄), all four methods put the way from the gaseous precursor to the film too far uphill, by a mean 1.6 to 1.9 eV a molecule (47% to 57% of the mean size). Their spread doesn't show this error, and how it's shared among the steps is unknown.", "A random 162 steps were searched again on PET-MAD alone, about three times as hard and from another seed. In rev-vdW-DF2 its top was over 0.1 eV lower (about 14% of a typical barrier) in 24, and that much higher in 11. Only 10 of the lower ones were converged saddles that lead to the products, and those were at most 0.5 eV lower.", "As a test of the program alone, VASP made r²SCAN+rVV10 single points on the same structures for 1099 steps of smaller fragments without spin. Its barriers differed from our DFT code's by a mean 0.004 eV (0.6% of their mean size), and by at most 0.03."], "outcome": "The top is a saddle that was converged on DFT's forces, with a negative curvature along its mode. DFT relaxations from its two sides gave the structures before and after it. Those could stop at 0.05 eV/Å, so either may be a shelf and no true minimum. It's the highest point of a path of several stages, not all of which DFT followed.", "top_above_the_reactants_eV": {"rev-vdW-DF2": 1.9, "r²SCAN+rVV10": 1.93, "optB88-vdW": 1.91, "RPBE": 2.17, "range": "0.27 eV, 14% of their mean size (0.03 eV without RPBE)"}, "reaction_energy_eV": {"rev-vdW-DF2": 0.39, "r²SCAN+rVV10": 0.3, "optB88-vdW": 0.52, "RPBE": 0.87, "range": "0.57 eV, 110% of their mean size (0.22 eV without RPBE)", "signs": "agree"}, "rates": {"about": "By transition-state theory, at kT/h over the highest in free energy of the top and the two sides, with no tunnelling, diffusion or count of equivalent paths. Where two fragments meet, a constant is per site, and is to be multiplied by both coverages. The adsorbate's atoms vibrate harmonically on a rigid slab, with imaginary modes and those under 50 cm⁻¹ raised to that, which understates the entropy of what is loosely bound.", "°C": [200, 300, 400], "forward": {"rev-vdW-DF2_zero_point_change_to_the_top_eV": 0.08, "rev-vdW-DF2_prefactor_over_the_top_at_300_°C_per_s": "3.2e+11", "log10_rate_constant_per_s": {"rev-vdW-DF2": [-9.5, -5.9, -3.4], "r²SCAN+rVV10": [-9.8, -6.2, -3.6], "optB88-vdW": [-9.6, -6.0, -3.4], "RPBE": [-12.4, -8.3, -5.4], "range": [2.9, 2.4, 2.0], "range_without_RPBE": [0.3, 0.3, 0.2]}}, "backward": {"rev-vdW-DF2_zero_point_change_to_the_top_eV": 0.0, "rev-vdW-DF2_prefactor_over_the_top_at_300_°C_per_s": "2.2e+13", "log10_rate_constant_per_s": {"rev-vdW-DF2": [-2.7, 0.1, 2.1], "r²SCAN+rVV10": [-4.1, -1.0, 1.1], "optB88-vdW": [-1.5, 1.1, 2.9], "RPBE": [-0.6, 1.9, 3.6], "range": [3.5, 2.9, 2.5], "range_without_RPBE": [2.6, 2.1, 1.8]}}}, "in_rev-vdW-DF2": {"apart": {"Ta(CH3)3Cl*": "Ta to 4 Al and 1 Ta; C to 1 Al (×3); Cl to 1 Al", "Al(CH3)2Cl2*": "Cl to 1 Al (×2)", "Al(CH3)Cl2*": "Al to 4 Al and 1 Ta; Cl to 1 Al (×2)", "Ta(CH3)4Cl*": "Ta to 4 Al and 1 Ta; C to 1 Al (×3); Cl to 1 Al"}, "along_the_path": {"before": {"eV_against_the_top_on_the_structures_mesh": -0.24, "parting_Al15–C20_Å": 2.33, "forming_Ta1–C20_Å": 2.35, "bonded": "Ta to 4 Al and 1 Ta; C to 1 Al (×3); Cl to 1 Al (×2)"}, "top": {"eV_against_the_top_on_the_structures_mesh": 0.0, "parting_Al15–C20_Å": 3.54, "forming_Ta1–C20_Å": 2.28, "bonded": "Ta to 4 Al and 1 Ta; C to 1 Al (×3); Cl to 1 Al"}, "after": {"eV_against_the_top_on_the_structures_mesh": -0.75, "parting_Al15–C20_Å": 4.15, "forming_Ta1–C20_Å": 2.27, "bonded": "Ta to 4 Al and 1 Ta; C to 1 Al (×3); Cl to 1 Al (×3); Al to 2 Al"}}, "at_the_top": {"bonds_to_the_slab_Å": {"Ta1–Ta(s)": [2.73], "Ta1–Al(s)": [2.81, 2.9, 2.99, 3.22], "C2–Al(s)": [2.23], "C6–Al(s)": [2.15], "C10–Al(s)": [2.12], "Cl14–Al(s)": [2.38]}, "own_bonds_Å": {"Ta1–C2": 2.41, "Ta1–C6": 2.49, "Ta1–C10": 2.56, "Ta1–Cl14": 2.6, "Al15–C16": 1.93, "Ta1–C20": 2.28, "Al15–Cl24": 2.11, "Al15–Cl25": 2.13}, "bader_charge_e": -2.07, "bader_charges_e": {"Ta1": 1.17, "C2": -0.66, "C6": -0.66, "C10": -0.69, "Cl14": -0.75, "Al15": 2.27, "C16": -0.76, "C20": -0.38, "Cl24": -0.81, "Cl25": -0.84}, "work_function_eV": {"clean": 4.01, "with_it": 3.85}, "d_band_centre_of_the_bonded_atoms_when_clean_eV": 0.47, "largest_move_of_a_slab_atom_Å": 0.16, "wavenumbers_cm-1": "21i 4 25 34 45 51 71 78 84 90 130 139 141 147 154 169 184 194 219 221 261 267 298 330 346 355 372 376 389 411 424 443 450 508 517 523 553 647 659 681 701 701 719 749 774 1165 1177 1185 1201 1209 1340 1353 1366 1375 1385 1387 1392 1394 1402 1428 2829 2869 2894 2902 2922 2928 2934 2957 2963 2976 2998 2999 3003 3007 3032", "structure_Å": "Ta1 0.00 0.00 1.58; C2 -0.58 2.23 2.28; H3 0.04 3.13 2.43; H4 -0.47 1.69 3.24; H5 -1.64 2.53 2.24; C6 2.00 1.35 2.19; H7 2.02 2.45 2.16; H8 1.54 1.08 3.16; H9 3.04 0.99 2.29; C10 -0.82 -2.33 2.25; H11 -0.19 -3.22 2.44; H12 -1.88 -2.63 2.28; H13 -0.68 -1.71 3.15; Cl14 -2.49 0.01 2.31; Al15 3.08 -4.22 3.82; C16 4.68 -3.14 3.65; H17 5.50 -3.60 4.23; H18 4.99 -3.11 2.60; H19 4.53 -2.12 4.01; C20 1.70 -1.31 2.35; H21 1.65 -2.36 2.03; H22 1.55 -1.29 3.45; H23 2.74 -0.98 2.16; Cl24 1.48 -3.82 5.13; Cl25 3.03 -6.19 3.01; Ta(s) -0.28 0.10 -1.14; Al(s) -0.57 -2.45 0.15; Al(s) -0.16 2.60 0.12; Al(s) -2.76 -0.66 0.04; Al(s) 2.18 0.98 0.08"}}, "notes": ["Whatever has over nine atoms other than H is in a wider cell than the rest. Each energy is taken against its own cell's clean slab."], "run_times": ["a search for a fragment's poses with the learned potential PET-MAD (126 atoms): 1,221 s on 16 vCPUs (AMD EPYC).", "a search for a step's saddles with the learned potential PET-MAD (137 atoms): 7,760 s on 16 vCPUs (AMD EPYC).", "rev-vdW-DF2 search for a saddle and its ends in our DFT code, with the learned potential PET-MAD choosing the steps, 2 runs (137 atoms): 783 to 1,799 s each on 16 vCPUs (Intel Xeon).", "rev-vdW-DF2 relaxation of a slab in our DFT code (112 atoms): 74 s on 16 vCPUs (AMD EPYC).", "rev-vdW-DF2 single point on a slab in our DFT code, with a search for lower electronic states, 2 runs (112 atoms): 42 to 577 s each on 16 vCPUs (AMD EPYC).", "r²SCAN+rVV10 single point on a slab in our DFT code, with a search for lower electronic states, 2 runs (112 to 137 atoms): 257 to 289 s each on 16 vCPUs (AMD EPYC).", "optB88-vdW single point on a slab in our DFT code, with a search for lower electronic states, 2 runs (112 to 137 atoms): 103 to 151 s each on 16 vCPUs (AMD EPYC, Intel Xeon).", "RPBE single point on a slab in our DFT code, with a search for lower electronic states, 2 runs (112 to 137 atoms): 89 to 127 s each on 16 vCPUs (AMD EPYC, Intel Xeon).", "searches for saddles and their ends with a learned potential, and not DFT (137 atoms): 43 s on one shared H100.", "a run of our DFT code that needed more memory (137 atoms): 270 s on 16 vCPUs (AMD EPYC).", "rev-vdW-DF2 single point on a slab in our DFT code, with a search for lower electronic states (137 atoms): 328 s on 32 vCPUs (Intel Xeon).", "rev-vdW-DF2 force constants of an adsorbate by finite differences in our DFT code, 5 runs (137 atoms): 1,076 to 1,547 s each on 16 vCPUs (AMD EPYC, Intel Xeon)."]}